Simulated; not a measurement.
{"formula": "InAlP2", "space_group": "P-4m2", "property": "point defect", "of": {"defect": "Si on Al's site"}, "method": {"name": "DD-RSH-CAM supercell at one k-point, with the atoms relaxed from where r²SCAN left them after a search in PBEsol, and corrected for its size, with r²SCAN's changes of energy in a larger supercell of 96 atoms", "program": "VASP 6.6.1, with our DFT code for the band gap and the permittivities, and pydefect 0.10.1 for the correction", "known_error": "Seventeen donors' levels were 0.19 eV from measured ones on average, but the six deeper than 0.1 eV were 0.4 off and the worst 1.7; those tests had no larger supercell and no relaxation in the hybrid."}, "notes": ["Charges from +1 to −1 were calculated, in a supercell of 48 atoms whose images lie 10.6 Å apart. There, at one mean-value k-point, away from Γ, VASP relaxed eight defect structures with PBEsol, and then, with r²SCAN, the best at each charge that the defect held. A relaxation stops, often at its first step in the second functional, once it is predicted to gain under 4 meV more in the first or 8 meV in the second, and that gain is counted. One that runs out of steps may have up to 50 meV left. The size correction (after Kumagai and Oba) uses a static permittivity of 10.9.", "Only the nearest neighbours are listed, so longer bonds may be left out.", "A shallow level's depth isn't the hybrid's own, since the model takes its mass and permittivity from the study in r²SCAN.", "The remaining notes are on the crystal's structure and ground state.", "The gap in r²SCAN is typically 20 to 30% too narrow, by our tests."], "caution": "Some of these results are doubtful; see the notes after them.", "values": {"host_band_gap_eV": 2.38, "stable_charges": [1, 0], "further_charges_may_be_stable": true, "transition_levels": [{"charges": "+1/0", "above_valence_band_eV": 2.33, "below_conduction_band_eV": 0.05, "kind": "shallow donor"}]}, "structure": {"cell": {"a": 4.017, "c": 5.693}, "sites": [["In", "1a", 0, 0, 0], ["Al", "1c", 0.5, 0.5, 0.5], ["P", "2g", 0, 0.5, 0.2725]], "relaxed_in": "r²SCAN", "starting_structure": "a calculated one, made by putting other elements into a structure from the Materials Project or the Crystallography Open Database and relaxing it with the learned potential PET-OMat"}, "ground_state": {"method": "r²SCAN", "program": "our DFT code", "energy_above_hull_meV_per_atom": 14, "magnetic_order": "none"}, "notes_on_the_results": {"notes": ["VASP then relaxed the perfect cell and four of the defect's structures in DD-RSH-CAM, on the same lattice. The perfect cell's atoms moved by up to 0.01 Å, which gained 0.00 eV, and the defect's structures were given the same moves beforehand. The valence-band top is the perfect cell's highest level, moved by r²SCAN's step from its k-point to the true top, and the gap of 2.4 eV is DD-RSH-CAM's by our DFT code. DD-RSH-CAM's share of exact exchange falls from 100% at short range to 12% at long range, which is the inverse of the crystal's electronic permittivity, and is half way between at 0.4 Å.", "With r²SCAN, VASP also relaxed the states that are stable or nearly so in a larger supercell, of 96 atoms whose images lie 13.9 Å apart, and corrected them likewise. That changed their energies by −0.01 eV at +1, +0.18 eV at 0 and +0.18 eV at −1. DD-RSH-CAM wasn't run in that cell, and its energies at those charges are given the same changes. A still larger cell might move a level by up to as much again, either way.", "As the Fermi level rises through the gap, the defect's charge goes from +1 to 0. (+1/0) is shallow: no deeper state of its electron was found, and a hydrogen-like model with a calculated band mass of 0.42 free-electron masses binds it by roughly 0.048 eV. No negative state was found to be stable in the gap (but no starting structure put a second electron into the first one's distortion).", "Counting from the valence-band top, the study from r²SCAN's energies, in HSE06's gap of 2.3 eV, has (+1/0) at 2.19 eV. That puts (+1/0) 0.08 eV below HSE06's conduction-band bottom. That study's energy at a charge of 0 isn't plain r²SCAN's, whose self-interaction tends to spread a carrier. The trapped electron's energy is taken from its orbital, as calculated in the same structure without that carrier. Not all of that study's levels are settled.", "At a charge of +1, it has 4 P at 2.30 Å, where Al had 4 P at 2.39 Å.", "The defect's own relaxation in DD-RSH-CAM gained 0.00 eV at +1, 0.09 eV at 0 and 0.01 eV at −1.", "The remaining notes are on the crystal's structure and ground state.", "Another structure of this formula, one from Alexandria in space group I-42d, lies 14 meV per atom below the crystal."]}, "run_times": {"this_property": ["Our DFT code, r²SCAN DFPT permittivity and Born charges with their ground state (4 atoms, 150 k-points, 700-point k-mesh for the density and further k-points of its own for the field's response): 20 s on 4 vCPUs (AMD EPYC).", "Our DFT code, RPA@r²SCAN dielectric matrix at one q-point with its ground state (4 atoms, 4 k-points, 824 empty bands, 150 eV screening cutoff): 8 s on 4 vCPUs (AMD EPYC).", "Our DFT code, DD-RSH-CAM single point (4 atoms, 108 k-points): 12 s on 16 vCPUs (AMD EPYC).", "Our DFT code, DD-RSH-CAM's screened stand-in single point with band energies (4 atoms, 108 k-points, bands at 2 k-points): 17 s on 16 vCPUs (AMD EPYC).", "Our DFT code, r²SCAN single point (4 atoms, 96 k-points): 8 s on 4 vCPUs (Intel Xeon Platinum 8259CL).", "Our DFT code, HSE06 single point with band energies (4 atoms, 108 k-points, bands at 2 k-points): 9 s on 16 vCPUs (AMD EPYC).", "Our DFT code, r²SCAN single point with band energies (4 atoms, 245 k-points, bands at 4 k-points): 7 s on 4 vCPUs (AMD EPYC 7R43).", "Our DFT code, r²SCAN DFPT Γ-point phonons, permittivity and Born charges with their ground state (4 atoms, 150 k-points, 700-point k-mesh for the density and further k-points of its own for the field's response): 51 s on 4 vCPUs (Intel Xeon).", "pydefect, finite-size charge corrections, 16 runs: 2 s each on 4 vCPUs (AMD EPYC), summing to 32 s.", "Its runs, timed or not, include those on the perfect crystal, and the semilocal search for the defect's structures."]}}